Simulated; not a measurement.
{"formula": "Mg2Ga2Se2S3", "space_group": "P-3m1", "property": "electronic permittivity and Born charges", "method": {"name": "HSE06 perturbation theory, with the ions held, on the structure from r²SCAN+rVV10", "program": "dft", "known_error": "In our tests of HSE06 on 19 crystals without moments, the electronic permittivity was typically 2% from the measured one, and at worst 35% too low."}, "notes": ["Those differ slightly, which adds to the error of any difference between the runs, and can by itself fail a check.", "The indices and the reflectance, at normal incidence, hold well below the gap and above the vibrations, and the polarisability is by Clausius and Mossotti's relation. A single permittivity is a mean over directions, and the single index and the reflectance follow from the mean electronic permittivity. The principal indices are listed lowest first, and the birefringence is their spread.", "Tensors have x along a and y in the plane of a and b, and a Born tensor is that of the atom at its site's listed position, with a row for each direction of the field. An element's sites are numbered in the structure's order.", "The structure's stability wasn't tested in HSE06.", "The remaining notes are on the crystal's structure and ground state.", "The gap in r²SCAN+rVV10 is typically 20 to 30% too narrow, by our tests."], "caution": "Some of these results are doubtful; see the notes after them.", "structure": {"cell": {"a": 3.777, "c": 15.534}, "sites": [["Mg", "2d", "1/3", "2/3", 0.0964], ["Ga", "2d", "1/3", "2/3", 0.6789], ["Se", "2d", "1/3", "2/3", 0.3934], ["S", "1a", 0, 0, 0], ["S", "2d", "1/3", "2/3", 0.8193]], "relaxed_in": "r²SCAN+rVV10", "starting_structure": "a calculated one, made by putting other elements into a structure from the Materials Project or the Crystallography Open Database and relaxing it with the learned potential PET-OMat"}, "values": {"electronic_permittivity": 5.47, "refractive_index": 2.34, "principal_refractive_indices": [2.274, 2.371, 2.371], "birefringence": 0.097, "reflectance_below_the_gap": 0.161, "electronic_polarisability_Å3_per_formula_unit": 27.4, "electronic_permittivity_tensor": [[5.62, 0, 0], [0, 5.62, 0], [0, 0, 5.17]], "born_charges_e": [{"site": "Mg", "mean": 2.3, "tensor": [[2.35, 0, 0], [0, 2.35, 0], [0, 0, 2.2]]}, {"site": "Ga", "mean": 2.51, "tensor": [[2.76, 0, 0], [0, 2.76, 0], [0, 0, 2.0]]}, {"site": "Se", "mean": -1.8, "tensor": [[-2.3, 0, 0], [0, -2.3, 0], [0, 0, -0.8]]}, {"site": "S1", "mean": -2.44, "tensor": [[-2.5, 0, 0], [0, -2.5, 0], [0, 0, -2.31]]}, {"site": "S2", "mean": -1.79, "tensor": [[-1.56, 0, 0], [0, -1.56, 0], [0, 0, -2.25]]}]}, "ground_state": {"method": "r²SCAN+rVV10", "program": "dft", "energy_above_hull_meV_per_atom": 2, "magnetic_order": "none"}, "notes_on_the_results": {"notes": ["The field's k-mesh was a little too coarse. So HSE06's response is corrected by two thirds of the change that r²SCAN shows from that mesh to a converged one, since HSE06's electronic permittivity changed by about that share in our tests. Uncorrected, the mean electronic permittivity is 5.37."]}, "run_times": {"this_property": ["HSE06 single point (9 atoms, 36 k-points): 7 s on 16 vCPUs (AMD EPYC).", "HSE06 DFPT permittivity and Born charges with their ground state (9 atoms, 36 k-points): 3.9 min on 16 vCPUs (Intel Xeon).", "r²SCAN DFPT permittivity and Born charges with their ground state (9 atoms, 36 k-points): 44 s on 4 vCPUs (Intel Xeon).", "r²SCAN DFPT permittivity and Born charges with their ground state (9 atoms, 98 k-points, 363-point k-mesh for the density and further k-points of its own for the field's response): 1.9 min on 4 vCPUs (Intel Xeon 6975P-C).", "Together these used 74 vCPU-minutes."]}}